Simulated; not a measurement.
{"formula": "EuGeRuO6", "space_group": "P312", "property": "band gap", "method": {"name": "HSE06, without phonons or spin–orbit coupling", "program": "dft", "known_error": "In our one test on a magnet of a 4d or 5d metal HSE06's gap was about 2 eV wider than the measured one, and in 44 magnetic insulators of 3d metals it missed by 0.7 eV on average."}, "notes": ["Whether the gap is direct is judged in the zone of the magnetic cell, which is 4 times as large as the crystal's primitive cell and folds its bands.", "Excitations within a partly filled d shell can absorb light far below this gap.", "HSE06 with spin–orbit coupling isn't set up here for magnets.", "Spin–orbit coupling, which is left out, splits a partly filled f shell, and may change this gap markedly.", "The remaining notes are on the crystal's structure and ground state.", "r²SCAN puts Eu's filled 4f levels too high, which narrows the gap of a compound of divalent Eu or closes it, and its volume can be 5% too small. It also binds trivalent Eu too weakly, by about 0.6 eV for each Eu atom beyond its usual error, in our test against measurement.", "r²SCAN can choose the wrong magnetic order, or give one to a crystal that really has none."], "caution": "Some of these results are doubtful; see the notes after them.", "values": {"band_gap_eV": 2.54, "gap_type": "direct", "least_direct_gap_eV": 2.54, "band_gap_with_spin_orbit_eV": null}, "structure": {"cell": {"a": 5.053, "c": 5.011}, "sites": [["Eu", "1a", 0, 0, 0], ["Ge", "1d", "1/3", "2/3", 0.5], ["Ru", "1f", "2/3", "1/3", 0.5], ["O", "6l", 0.0072, 0.3724, 0.7105]], "relaxed_in": "r²SCAN", "starting_structure": "a calculated one, made by putting other elements into a structure from the Materials Project or the Crystallography Open Database and relaxing it with the learned potential PET-OMat"}, "ground_state": {"method": "r²SCAN", "program": "dft", "energy_above_hull_meV_per_atom": 0, "band_gap_eV": 0.34, "magnetic_order": "antiferromagnetic"}, "notes_on_the_results": {"notes": ["HSE06 can hold up moments and open a false gap in a compound of a 4d or 5d metal that is really a metal, as many ruthenates and molybdates are.", "The remaining notes are on the crystal's structure and ground state.", "Its Eu has a moment of about 6 μB, which marks it as trivalent, or nearly so. The real trivalent ion has no moment in its ground state, since its orbital moment, which is left out here, cancels its spin. r²SCAN also puts its one empty majority-spin 4f level at or just above the Fermi level, which closes any real gap or makes it far too narrow.", "In its magnetic order, a distortion strains the crystal by up to 0.4% and shifts atoms by up to 0.02 Å, which is averaged out in the structure that is given.", "The ground state leaves out spin–orbit coupling, which is strong on Ru, and can change or remove the moments, and with them the order and any gap."]}, "run_times": {"this_property": ["HSE06 single point with band energies (36 atoms, 18 k-points, bands at 9 k-points, spin-polarised): 5.3 min on 16 vCPUs (AMD EPYC)."]}}